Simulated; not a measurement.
{"formula": "RbBaAlH6", "space_group": "F-43m", "property": "band gap", "method": {"name": "HSE06, without phonons or spin–orbit coupling, but for the values that name the coupling", "program": "dft", "known_error": "In our tests on 150 semiconductors to which it gave 1 to 4 eV, HSE06 missed the measured gap by 0.3 eV on average, and was up to about 1 eV too narrow in ionic ones."}, "structure": {"cell": {"a": 8.032}, "sites": [["Rb", "4a", 0, 0, 0], ["Ba", "4b", 0.5, 0.5, 0.5], ["Al", "4c", 0.25, 0.25, 0.25], ["H", "24g", 0.0322, 0.25, 0.25]], "relaxed_in": "r²SCAN", "starting_structure": "a calculated one, made by putting other elements into a structure from the Materials Project or the Crystallography Open Database and relaxing it with the learned potential PET-OMat"}, "values": {"band_gap_eV": 3.94, "gap_type": "indirect", "valence_top_at": "X", "conduction_bottom_at": "Γ", "least_direct_gap_eV": 4.19, "least_direct_gap_at": "X", "band_gap_with_spin_orbit_eV": 3.94}, "ground_state": {"method": "r²SCAN", "program": "dft", "energy_above_hull_meV_per_atom": 0, "band_gap_eV": 3.45, "magnetic_order": "none"}, "notes_on_the_results": {"notes": ["Spin–orbit coupling doesn't change the gap in r²SCAN on this structure, and so is taken not to change HSE06's."]}, "run_times": {"this_property": ["HSE06 single point (9 atoms, 4×4×4 k-mesh): 8 s on 16 vCPUs (Intel Xeon).", "r²SCAN+SOC single point with band energies (9 atoms, 4×4×4 k-mesh, with a search for the band edges over many further k-points): 4 s on 16 vCPUs (AMD EPYC).", "Together these used 3.2 vCPU-minutes.", "Of these, the runs added for a study of the band edges with spin–orbit coupling (methods run: r²SCAN+SOC) used 64 vCPU-seconds.", "A calculation may also rest on runs that weren't added for it."]}}